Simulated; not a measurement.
{"formula": "La3PbC", "space_group": "Pm-3m", "property": "orbital make-up of the electronic states", "method": {"name": "r²SCAN, with Löwdin's projections of the states", "program": "our DFT code", "known_error": "In our tests on 61 crystals, our DFT code and VASP agreed within 0.05 eV on a centre and 1 point on a share nine times in ten, but another choice of orbitals often changes a share by 10 to 60% of itself, and typically moves a centre by 0.1 eV, or by 0.3 for an early metal's d and 0.7 for a metal's p."}, "notes": ["Our DFT code projects the states on free atoms' orbitals, made orthogonal by Löwdin's method, and our own script averages over energy, so counts and shares are approximate.", "A shell's centre is the mean energy of the middle 80% of its filled states, over all its element's atoms, and its marks are the means around their 10% and 90% points. Its count includes its share of the bonds, so a formally empty shell has one too.", "Energies are from the Fermi level, and states are counted down to −12 eV, or −17 for La 5d, Pb 6s, Pb 6p and C 2p. A shell may have gaps between its marks, so its centre is a mean and needn't be a level. Weight in a distant band can pull a mark far out, and the centre too.", "Densities of states are of both spins, and are converged to about 5%, except beside narrow peaks and in dips. Those at the Fermi level are averaged over about 0.1 eV, so beside a steep edge they take in its tail.", "The rest of the states lies in shells that aren't named, such as most elements' outer s, or in no orbital, as between the atoms. Most metals' empty p shells aren't projected on, so their neighbours' counts and shares take in part of that weight.", "The d shell of La is wide enough to take in part of the neighbours' states, so its weight in the filled states and at the Fermi level can be too high.", "The f shell of La is empty in the free atom, so its count is mixed in from other states, and its weight in the filled states and at the Fermi level depends much on the projection.", "These states are calculated without spin–orbit coupling, which would split Pb 6p."], "structure": {"cell": {"a": 5.24}, "sites": [["La", "3c", 0, 0.5, 0.5], ["Pb", "1a", 0, 0, 0], ["C", "1b", 0.5, 0.5, 0.5]], "relaxed_in": "r²SCAN", "starting_structure": "a calculated one from the Materials Project"}, "values": {"filled_shells": {"La 5d": {"electrons_per_atom": 2.0, "centre_eV": null, "lower_mark_eV": null, "upper_mark_eV": -0.4}, "La 4f": {"electrons_per_atom": 0.2, "centre_eV": -1.46, "lower_mark_eV": -4.6, "upper_mark_eV": -0.3}, "Pb 6s": {"electrons_per_atom": 1.5, "centre_eV": -8.47, "lower_mark_eV": -8.6, "upper_mark_eV": -8.4}, "Pb 6p": {"electrons_per_atom": 3.0, "centre_eV": -1.75, "lower_mark_eV": -2.6, "upper_mark_eV": -1.2}, "C 2p": {"electrons_per_atom": 3.1, "centre_eV": -1.89, "lower_mark_eV": -3.0, "upper_mark_eV": -0.8}}, "states_at_the_fermi_level_per_eV_per_atom": 0.49, "mean_states_per_eV_per_atom_in_ranges_from_the_fermi_level": {"−1.5 to 0 eV": 0.68, "−0.3 to 0 eV": 0.43, "0 to 0.3 eV": 0.58, "0 to 1.5 eV": 1.02}, "shares_at_the_fermi_level_percent": {"La 5d": 78, "La 4f": 9, "C 2p": 6, "Pb 6p": 3, "the rest": 4}, "states_at_the_fermi_level_per_eV_per_atom_of_its_element": {"La 5d": 0.64, "La 4f": 0.075, "Pb 6s": 0.008, "Pb 6p": 0.082, "C 2p": 0.14}}, "ground_state": {"method": "r²SCAN", "program": "our DFT code", "energy_above_hull_meV_per_atom": 0, "magnetic_order": "none"}, "notes_on_the_results": {"notes": ["Part of La 5d lies far down, among the s bands, which pull its lower mark down to −6.8 eV, and can pull its centre too, which comes out at −1.98 eV, so neither is given as a value.", "Within 1.5 eV of the Fermi level the density of states, per eV and atom and averaged over about 0.1 eV, is highest (1.85) at +1.20 eV. Within 1.5 eV of the Fermi level it is lowest (0.16) at −0.55 eV."]}, "run_times": {"this_property": ["Our DFT code, r²SCAN single point with density of states (5 atoms, 7×7×7 k-mesh, 13×13×13 k-mesh for the density of states): 12 s on 4 vCPUs (AMD EPYC)."]}}